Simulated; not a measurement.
{"formula": "Sr4Ca4CuCo7O24", "space_group": "Cm", "property": "electric field gradients and quadrupole couplings", "method": {"name": "r²SCAN+U (U = 2.3 eV on Co)", "program": "dft", "known_error": "In our tests on 74 crystals, none a known magnet or with a U, 83 quadrupole couplings lay typically 10% from the measured ones, but small ones can be far off, and in four salts with nearly degenerate d orbitals Fe's Mössbauer splittings were mostly 1.6 to 3 times too large."}, "notes": ["The gradients are those of the magnetic state, whose order, uneven filling of the orbitals or slight distortion can give a site a gradient or an asymmetry that the structure's symmetry forbids.", "The remaining notes are on the crystal's structure and ground state.", "r²SCAN binds monovalent Cu in oxides too weakly against divalent Cu and the metal, by about 0.1 eV for each Cu atom in our test against measurement. So it makes Cu₂O unstable against CuO and Cu, though the real one is stable.", "r²SCAN+U can choose the wrong magnetic order, or give one to a crystal that really has none."], "caution": "Some of these results are doubtful; see the notes after them.", "structure": {"cell": {"a": 10.796, "b": 10.694, "c": 7.562, "beta": 90.36}, "sites": [["Sr", "2a", 0, 0, 0], ["Sr", "2a", 0.4982, 0, 0.5036], ["Sr", "4b", 0.2509, 0.2475, 0.502], ["Ca", "2a", -0.0033, 0, 0.4999], ["Ca", "2a", 0.498, 0, 0.0014], ["Ca", "4b", 0.2459, 0.2446, 0.0022], ["Cu", "2a", 0.2488, 0, 0.2509], ["Co", "2a", 0.2494, 0, 0.7539], ["Co", "2a", 0.7499, 0, 0.7531], ["Co", "2a", 0.7488, 0, 0.2472], ["Co", "4b", 0.4989, 0.25, 0.7542], ["Co", "4b", 0.4984, 0.2504, 0.2496], ["O", "2a", 0.2197, 0, 0.5092], ["O", "2a", 0.2771, 0, 0.9969], ["O", "2a", 0.7697, 0, 0.9852], ["O", "2a", 0.729, 0, 0.5182], ["O", "4b", 0.1172, 0.3707, 0.7855], ["O", "4b", 0.1225, 0.1322, 0.2245], ["O", "4b", 0.1292, 0.1289, 0.7859], ["O", "4b", 0.1291, 0.3769, 0.2155], ["O", "4b", 0.374, 0.38, 0.2795], ["O", "4b", 0.3744, 0.1245, 0.7283], ["O", "4b", 0.3801, 0.1278, 0.2696], ["O", "4b", 0.3857, 0.3748, 0.7239], ["O", "4b", 0.5229, 0.2505, 0.5026], ["O", "4b", 0.464, 0.2501, 1.0001]], "relaxed_in": "r²SCAN+U (U = 2.3 eV on Co)", "starting_structure": "a calculated one from the Materials Project"}, "values": {"sites": null}, "ground_state": {"method": "r²SCAN+U", "program": "dft", "energy_above_hull_meV_per_atom": 117, "magnetic_order": "ferrimagnetic"}, "notes_on_the_results": {"notes": ["The gradients are for atoms at rest. Vzz is the tensor's principal value of largest size, in 10²¹ V/m², and η its asymmetry. C_Q is the size of eQVzz/h, for ⁶³Cu, which has spin 3/2 and Q = −220 mb (Stone, IAEA, INDC(NDS)-0833, 2021). A site's number counts its element's sites in the structure's order. None is given as a value, since a gradient at Cu didn't settle.", "The gradient at Cu didn't settle, since its Vzz of about −0.35 changes by 0.37 on a coarser mesh of k-points.", "Vzz at other sites: Sr1 +1.32, Sr2 +1.07, Sr3 −3.29, Ca1 −1.03, Ca2 −1.42, Ca3 −1.77, Co1 +14.9, Co2 +8.84, Co3 +16.6, Co4 +14.5, Co5 +12.7, O1 +14.4, O2 +14.8, O3 +10.6, O4 +10.1, O5 +13.0, O6 +13.9, O7 +16.0, O8 +13.1, O9 +13.7, O10 +15.7, O11 +13.9, O12 +13.1, O13 +15.6, O14 +15.5.", "At another element's site that isn't called unsure, a coarser mesh of k-points may change the gradient by up to a quarter, or by 0.04 × 10²¹ V/m² where it is small.", "The remaining notes are on the crystal's structure and ground state.", "The electrons with a U may settle in several states, and this is the lowest that a search found in this cell.", "The crystal comes out as a metal with its U, which suits insulators: a U favours moments, and an order of charges or orbitals that would open a gap can be missed."]}, "run_times": {"this_property": ["r²SCAN+U single point with electric field gradients, 2 runs (40 atoms, spin-polarised): 9.4 min (128 k-points) and 16 min (250 k-points) on 16 vCPUs (Intel Xeon)."]}}